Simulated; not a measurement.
{"series": "Responses to fields and strains: ZrO2 with 2n Y on cation sites, n Ge on cation sites and n anion vacancies, in a cell of 32 formula units, stress-free", "what_changes": "the number n", "about": "These values are gathered from the members' own records, and the series may have further members that aren't given here. A pair of members is compared in the methods that have both. The methods disagree on it if two put it in opposite orders, each by more than any stated margin, and it's otherwise too close to tell if one is within that margin. Signs are counted likewise. A percentage is null where the mean size is within the margin. Agreement between methods doesn't show that they're right.", "quantities": [{"quantity": "the polar phase's mean static permittivity", "methods_and_checks": ["DFT, for one domain at 0 K, from structures that the learned potential PET-MAD proposed. Each functional has its own relaxations. Against measurements, the static permittivity of stress-free cells in r²SCAN+rVV10 had errors of −31 to +145% (8 values) in HfO2 and its alloys and −11 to +27% (6 values) in ZrO2 and its alloys."], "members": [{"member": "n = 0 (Zr32O64)", "r²SCAN+rVV10": 25.0, "r²SCAN": 25.8, "PBEsol": 26.4, "LDA": 24.5, "HSE06": 24.8}, {"member": "n = 1 (Zr29Y2GeO63)", "r²SCAN+rVV10": 26.6, "r²SCAN": 27.2, "PBEsol": 28.2, "LDA": 27.3, "HSE06": 26.0}, {"member": "n = 2 (Zr26Y4Ge2O62)", "note": "In r²SCAN+rVV10, r²SCAN, LDA and HSE06 the polar cell lies 25 to 29% of the way from the pure phase to the tetragonal phase, so its piezoelectric constants can be far from an undistorted one's.", "r²SCAN+rVV10": 32.0, "r²SCAN": 29.7, "PBEsol": 32.9, "LDA": 32.6, "HSE06": 28.4}], "agreement": {"margin": 0.3, "all methods": {"on_each_member's_sign": {"agree": 3, "disagree": 0}, "on_each_pair's_order": {"agree": 3, "disagree": 0}}, "r²SCAN against r²SCAN+rVV10": {"on_each_member's_sign": {"agree": 3, "disagree": 0}, "on_each_pair's_order": {"agree": 3, "disagree": 0}, "mean_difference": -0.3, "mean_absolute_difference_as_percent_of_the_mean_size": 4.4, "mean_absolute_difference_in_changes_between_members_as_percent_of_their_mean_size": 44.3}, "PBEsol against r²SCAN+rVV10": {"on_each_member's_sign": {"agree": 3, "disagree": 0}, "on_each_pair's_order": {"agree": 3, "disagree": 0}, "mean_difference": 1.3, "mean_absolute_difference_as_percent_of_the_mean_size": 4.7, "mean_absolute_difference_in_changes_between_members_as_percent_of_their_mean_size": 10.0}, "LDA against r²SCAN+rVV10": {"on_each_member's_sign": {"agree": 3, "disagree": 0}, "on_each_pair's_order": {"agree": 3, "disagree": 0}, "mean_difference": 0.267, "mean_absolute_difference_as_percent_of_the_mean_size": 2.2, "mean_absolute_difference_in_changes_between_members_as_percent_of_their_mean_size": 17.1}, "HSE06 against r²SCAN+rVV10": {"on_each_member's_sign": {"agree": 3, "disagree": 0}, "on_each_pair's_order": {"agree": 3, "disagree": 0}, "mean_difference": -1.47, "mean_absolute_difference_as_percent_of_the_mean_size": 5.3, "mean_absolute_difference_in_changes_between_members_as_percent_of_their_mean_size": 48.6}}}, {"quantity": "the polar phase's e33, in C/m²", "methods_and_checks": ["DFT, for one domain at 0 K, from structures that the learned potential PET-MAD proposed. Each functional has its own relaxations. Signs are for an axis along the polarisation, as counted from the fluorite structure. This quantity wasn't checked against measurements in HfO2 or ZrO2."], "members": [{"member": "n = 0 (Zr32O64)", "r²SCAN+rVV10": -1.66, "r²SCAN": -1.48, "PBEsol": -1.56, "LDA": -1.78, "HSE06": -1.41}, {"member": "n = 1 (Zr29Y2GeO63)", "r²SCAN+rVV10": -1.17, "r²SCAN": -0.89, "PBEsol": -1.2, "LDA": -1.63, "HSE06": -0.74}, {"member": "n = 2 (Zr26Y4Ge2O62)", "note": "In r²SCAN+rVV10, r²SCAN, LDA and HSE06 the polar cell lies 25 to 29% of the way from the pure phase to the tetragonal phase, so its piezoelectric constants can be far from an undistorted one's.", "r²SCAN": -0.58, "PBEsol": -0.79, "LDA": -1.22, "HSE06": -0.52}]}, {"quantity": "the polar phase's d33 with its plane clamped, in pm/V", "methods_and_checks": ["DFT, for one domain at 0 K, from structures that the learned potential PET-MAD proposed. Each functional has its own relaxations. Signs are for an axis along the polarisation, as counted from the fluorite structure. This quantity wasn't checked against measurements in HfO2 or ZrO2."], "members": [{"member": "n = 0 (Zr32O64)", "r²SCAN+rVV10": -4.43, "r²SCAN": -3.9, "PBEsol": -4.29, "LDA": -4.76, "HSE06": -3.56}, {"member": "n = 1 (Zr29Y2GeO63)", "r²SCAN+rVV10": -3.06, "r²SCAN": -2.29, "PBEsol": -3.37, "LDA": -4.61, "HSE06": -1.83}, {"member": "n = 2 (Zr26Y4Ge2O62)", "note": "In r²SCAN+rVV10, r²SCAN, LDA and HSE06 the polar cell lies 25 to 29% of the way from the pure phase to the tetragonal phase, so its piezoelectric constants can be far from an undistorted one's.", "r²SCAN": -1.7, "PBEsol": -2.63, "LDA": -3.84, "HSE06": -1.49}]}, {"quantity": "the tetragonal phase's mean static permittivity", "methods_and_checks": ["DFT, for one domain at 0 K, from structures that the learned potential PET-MAD proposed. Each functional has its own relaxations. Against measurements, the static permittivity of stress-free cells in r²SCAN+rVV10 had errors of −31 to +145% (8 values) in HfO2 and its alloys and −11 to +27% (6 values) in ZrO2 and its alloys."], "members": [{"member": "n = 0 (Zr32O64)", "r²SCAN+rVV10": 48.7, "r²SCAN": 56.8, "PBEsol": 51.5, "LDA": 40.2, "HSE06": 52.3}, {"member": "n = 1 (Zr29Y2GeO63)", "r²SCAN+rVV10": 34.2, "r²SCAN": 36.9, "PBEsol": 36.5, "LDA": 32.4, "HSE06": 35.5}, {"member": "n = 2 (Zr26Y4Ge2O62)", "note": "In r²SCAN and HSE06 the tetragonal cell has distorted with the cell's own period, and only 72 to 77% of the Hf and Zr that could have eight bonds keep them. That can halve its permittivity.", "r²SCAN+rVV10": 33.8, "r²SCAN": 34.4, "PBEsol": 37.0, "LDA": 33.5, "HSE06": 32.6}], "agreement": {"margin": 0.4, "all methods": {"on_each_member's_sign": {"agree": 3, "disagree": 0}, "on_each_pair's_order": {"agree": 2, "disagree": 1}}, "r²SCAN against r²SCAN+rVV10": {"on_each_member's_sign": {"agree": 3, "disagree": 0}, "on_each_pair's_order": {"agree": 2, "disagree": 0, "too_close_to_tell": 1}, "mean_difference": 3.8, "mean_absolute_difference_as_percent_of_the_mean_size": 9.8, "mean_absolute_difference_in_changes_between_members_as_percent_of_their_mean_size": 50.3}, "PBEsol against r²SCAN+rVV10": {"on_each_member's_sign": {"agree": 3, "disagree": 0}, "on_each_pair's_order": {"agree": 2, "disagree": 0, "too_close_to_tell": 1}, "mean_difference": 2.77, "mean_absolute_difference_as_percent_of_the_mean_size": 7.1, "mean_absolute_difference_in_changes_between_members_as_percent_of_their_mean_size": 6.0}, "LDA against r²SCAN+rVV10": {"on_each_member's_sign": {"agree": 3, "disagree": 0}, "on_each_pair's_order": {"agree": 2, "disagree": 0, "too_close_to_tell": 1}, "mean_difference": -3.53, "mean_absolute_difference_as_percent_of_the_mean_size": 9.1, "mean_absolute_difference_in_changes_between_members_as_percent_of_their_mean_size": 55.0}, "HSE06 against r²SCAN+rVV10": {"on_each_member's_sign": {"agree": 3, "disagree": 0}, "on_each_pair's_order": {"agree": 2, "disagree": 0, "too_close_to_tell": 1}, "mean_difference": 1.23, "mean_absolute_difference_as_percent_of_the_mean_size": 5.2, "mean_absolute_difference_in_changes_between_members_as_percent_of_their_mean_size": 32.2}}}, {"quantity": "the monoclinic phase's mean static permittivity", "methods_and_checks": ["DFT, for one domain at 0 K, from structures that the learned potential PET-MAD proposed. Each functional has its own relaxations. Against measurements, the static permittivity of stress-free cells in r²SCAN+rVV10 had errors of −31 to +145% (8 values) in HfO2 and its alloys and −11 to +27% (6 values) in ZrO2 and its alloys."], "members": [{"member": "n = 0 (Zr32O64)", "r²SCAN+rVV10": 19.8, "r²SCAN": 20.1, "PBEsol": 20.6, "LDA": 19.5, "HSE06": 19.2}, {"member": "n = 1 (Zr29Y2GeO63)", "r²SCAN+rVV10": 19.3, "r²SCAN": 19.7, "PBEsol": 20.1, "LDA": 19.0, "HSE06": 19.1}, {"member": "n = 2 (Zr26Y4Ge2O62)", "r²SCAN+rVV10": 18.8, "r²SCAN": 19.2, "PBEsol": 19.5, "LDA": 18.3, "HSE06": 18.6}], "agreement": {"margin": 0.2, "all methods": {"on_each_member's_sign": {"agree": 3, "disagree": 0}, "on_each_pair's_order": {"agree": 2, "disagree": 0, "too_close_to_tell": 1}}, "r²SCAN against r²SCAN+rVV10": {"on_each_member's_sign": {"agree": 3, "disagree": 0}, "on_each_pair's_order": {"agree": 3, "disagree": 0}, "mean_difference": 0.367, "mean_absolute_difference_as_percent_of_the_mean_size": 1.9, "mean_absolute_difference_in_changes_between_members_as_percent_of_their_mean_size": 10.0}, "PBEsol against r²SCAN+rVV10": {"on_each_member's_sign": {"agree": 3, "disagree": 0}, "on_each_pair's_order": {"agree": 3, "disagree": 0}, "mean_difference": 0.767, "mean_absolute_difference_as_percent_of_the_mean_size": 4.0, "mean_absolute_difference_in_changes_between_members_as_percent_of_their_mean_size": 10.0}, "LDA against r²SCAN+rVV10": {"on_each_member's_sign": {"agree": 3, "disagree": 0}, "on_each_pair's_order": {"agree": 3, "disagree": 0}, "mean_difference": -0.367, "mean_absolute_difference_as_percent_of_the_mean_size": 1.9, "mean_absolute_difference_in_changes_between_members_as_percent_of_their_mean_size": 20.0}, "HSE06 against r²SCAN+rVV10": {"on_each_member's_sign": {"agree": 3, "disagree": 0}, "on_each_pair's_order": {"agree": 2, "disagree": 0, "too_close_to_tell": 1}, "mean_difference": -0.333, "mean_absolute_difference_as_percent_of_the_mean_size": 1.7, "mean_absolute_difference_in_changes_between_members_as_percent_of_their_mean_size": 40.0}}}]}